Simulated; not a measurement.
{"formula": "NiRuF5", "space_group": "C2/c", "property": "magnetic ground state among collinear orders", "method": {"name": "r²SCAN+U (U = 2.4 eV on Ni)", "program": "dft", "known_error": "On oxides and halides with a U in our tests, it told rightly whether a magnet has a net moment or is an antiferromagnet in 158 of 184, missed measured ordered moments by 0.3 μB on average, and gave an order to 10 of 11 that really have none. Its competing phases and elements may have used one too. Put on one zero, their energies agreed within 0.13 meV per atom in nine of ten, but about one magnetic run in fifty ended in another state."}, "notes": ["The moments are spins alone, and a site's is that within a sphere whose radius is about 0.4 of its atom's shortest bond. That holds only a third to three quarters of a 4d or 5d ion's spin.", "A label such as F3 counts that element's sites, in the structure's order."], "caution": "Some of these results are doubtful; see the notes after them.", "structure": {"cell": {"a": 7.83, "b": 6.932, "c": 7.922, "beta": 116.93}, "sites": [["Ni", "4e", 0, 0.0954, 0.25], ["Ru", "4c", 0.25, 0.25, 0], ["F", "4e", 0, 0.7916, 0.25], ["F", "8f", 0.1097, 0.2862, 0.15], ["F", "8f", 0.2105, 0.0317, 0.4992]], "relaxed_in": "r²SCAN+U (U = 2.4 eV on Ni)", "starting_structure": "a calculated one from the Alexandria database"}, "values": {"magnetic_order": "antiferromagnetic", "kind_of_order_is_decided_in_this_method": false, "net_moment_μB_per_formula_unit": 0.0, "site_moments_μB": {"Ni": [1.71, -1.71], "Ru": [0.62, -0.62], "F3": [0.06, -0.06]}, "list_of_orders": [{"order": "the ground state's order (spins opposed in none of the Ni–Ru pairs at 3.16 Å, all at 3.56 Å and none of the Ru–Ru pairs at 4.11 Å)", "energy_meV_per_magnetic_atom": -11.8}, {"order": "spins opposed in half of the Ni–Ru pairs at 3.16 Å, all at 3.56 Å and all of the Ru–Ru pairs at 4.11 Å", "energy_meV_per_magnetic_atom": -11.1}, {"order": "Ni opposed to Ru (spins opposed in all of the Ni–Ru pairs at 3.16 Å, all at 3.56 Å and none of the Ru–Ru pairs at 4.11 Å)", "energy_meV_per_magnetic_atom": -11.0}, {"order": "parallel spins", "energy_meV_per_magnetic_atom": 0}]}, "ground_state": {"method": "r²SCAN+U", "program": "dft", "energy_above_hull_meV_per_atom": 172}, "notes_on_the_results": {"notes": ["By their coarse meshes of k-points, the list's energies can be several meV off.", "The magnetic order is undecided, since the lowest states are too close to rank with confidence. One of them has a net moment of 1.0 μB per formula unit, and the values are for another. Spins are parallel out to 3.16 Å, and opposed in all of the Ni–Ru pairs at 3.52 Å and in none of the Ru–Ru pairs at 4.12 Å. The spins form alternating (1 0 −1) layers, 3.4 Å apart. The pairs that F bridges at over 140° are Ru–F–Ru at 4.12 Å (164°), all parallel.", "This is the lowest state found from 12 collinear starts. The list's distances and energies, per Ni or Ru atom, are from rougher runs with fewer k-points, on the structure relaxed from parallel spins. With the two compared states relaxed and with the full k-points, this state lies 13.9 meV per Ni or Ru atom below parallel spins. The list leaves out further states, from −6.3 up.", "The crystal has moments on Ru, which has no U, and in our tests on such compounds the gap in r²SCAN+U was typically a third of HSE06's.", "The ground state leaves out spin–orbit coupling, which is strong on Ru, and can change or remove the moments, and with them the order and any gap."]}}